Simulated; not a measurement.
{"formula": "BiCoO3", "space_group": "P4mm", "property": "electric field gradients and quadrupole couplings", "method": {"name": "r²SCAN+U (U = 2.3 eV on Co)", "program": "dft", "known_error": "In our tests on 74 crystals, none a known magnet or with a U, 83 quadrupole couplings lay typically 10% from the measured ones, but small ones can be far off, and in four salts with nearly degenerate d orbitals Fe's Mössbauer splittings were mostly 1.6 to 3 times too large."}, "notes": ["The gradients are for atoms at rest. Vzz is the tensor's principal value of largest size. A coupling is the size of eQVzz/h, for the isotope's tabulated quadrupole moment Q (Stone, IAEA, INDC(NDS)-0833, 2021, and for Bi arXiv:2503.19488). A site's number counts its element's sites in the structure's order. The gradients are calculated with harder PAW data than usual, which can change the gradients at elements other than Bi by about a tenth.", "Spin–orbit coupling is left out, which can move the gradients at and beside Bi. In our tests it moved some heavy elements' by next to nothing, and Bi's in Bi₂Se₃ by over half.", "The gradients are those of the magnetic state, whose order, uneven filling of the orbitals or slight distortion can give a site a gradient or an asymmetry that the structure's symmetry forbids. Where it makes a site's atoms differ, the largest is given. An NQR line leaves out the hyperfine field of that order, which would split it.", "The remaining notes are on the crystal's structure and ground state.", "In our tests on oxides, the gap in r²SCAN with a U missed measured ones by 0.5 eV on average, and was about as often too wide as too narrow.", "With spin–orbit coupling a gap in r²SCAN+U is usually too narrow, so it needn't be nearer the real one than the gap without.", "r²SCAN+U can choose the wrong magnetic order, or give one to a crystal that really has none."], "caution": "Some of these results are doubtful; see the notes after them.", "values": {"sites": {"Bi": {"Vzz_1e21_V_per_m2": -33.0, "asymmetry": 0.0, "Vzz_axis": "along c", "isotope": "209Bi", "quadrupole_coupling_size_MHz": 336, "highest_NQR_line_MHz": 56.1}, "Co": {"Vzz_1e21_V_per_m2": 14.6, "asymmetry": 0.0, "isotope": "59Co", "quadrupole_coupling_size_MHz": 148, "highest_NQR_line_MHz": 31.8}, "O1": {"Vzz_1e21_V_per_m2": 0.68, "asymmetry": 0.0, "isotope": "17O", "quadrupole_coupling_size_MHz": 0.42, "highest_NQR_line_MHz": 0.126}, "O2": {"Vzz_1e21_V_per_m2": 0.5, "asymmetry": 0.82, "isotope": "17O", "quadrupole_coupling_size_MHz": 0.311, "highest_NQR_line_MHz": 0.085}}}, "structure": {"cell": {"a": 3.723, "c": 4.76}, "sites": [["Bi", "1a", 0, 0, 0], ["Co", "1b", 0.5, 0.5, 0.4265], ["O", "1b", 0.5, 0.5, 0.7932], ["O", "2c", 0.5, 0, 0.2711]], "relaxed_in": "r²SCAN+U (U = 2.3 eV on Co)", "starting_structure": "a calculated one from the Alexandria database"}, "ground_state": {"method": "r²SCAN+U", "program": "dft", "energy_above_hull_meV_per_atom": 42, "magnetic_order": "antiferromagnetic"}, "notes_on_the_results": {"notes": ["By Löwdin's projections, Bi's p orbital along the axis of Vzz holds 0.64 electrons, and the two across it 0.52 each on average. These counts move charge from anions to cations, so they compare only between sites with like neighbours, and to about 0.03 electron. In our tests an imbalance of under 0.2 electron followed the gradient poorly.", "Where the asymmetry is near 1, Vzz's sign and axis say little.", "The remaining notes are on the crystal's structure and ground state.", "The electrons with a U may settle in several states, and this is the lowest that a search found in this cell."]}, "run_times": {"this_property": ["r²SCAN+U single point with electric field gradients (10 atoms, 288 k-points, spin-polarised, 800 eV cutoff): 65 s on 4 vCPUs (AMD EPYC).", "r²SCAN+U single point (10 atoms, 288 k-points, spin-polarised): 31 s on 4 vCPUs (AMD EPYC).", "Together these used 6.4 vCPU-minutes."]}}